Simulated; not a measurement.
{"material": "La2Al3Ge4", "space_group": "Cmce (64)", "method": "Plane-wave PAW DFT in our DFT code, on a perfect, fully ordered crystal, which may really be disordered, or stable only at another pressure or temperature. The main method, r²SCAN, relaxed it at 0 K within its space group, and searched its primitive cell for a lower electronic or magnetic state. Its Fermi surface is in r²SCAN, PBEsol, LAK (the meta-GGA of Lebeda, Aschebrock and Kümmel), HSE06 and r²SCAN with spin–orbit coupling, all from that structure and any moments, with no further search. Spin–orbit coupling is left out unless it's named. The interpolated bands were cut into sheets at a row of energies, for a thermal mean at 295 K, and Chambers's formula was summed over the electrons' semiclassical orbits on them, without magnetic breakdown. Except in any section on phonons, the scattering isn't calculated. Every state is assumed to have either the same mean free path λ or the same relaxation time, whose size then cancels from the weak-field Hall coefficient. In r²SCAN, PBEsol, LAK, HSE06 and r²SCAN with spin–orbit coupling the sheets are the program's coarser ones, since the run with the usual ones failed. The Hall tensors for assumed scattering in r²SCAN, PBEsol, LAK, HSE06 and r²SCAN with spin–orbit coupling, at 295 K, and any bands' parts of them, come instead from further runs, in which our own code summed the weak-field limit of Chambers's formula over the sheets' triangles, with no orbits. Those sheets were cut at the usual accuracy.", "definitions": "The Hall tensor R is that of E = (R B) × J, and is negative for electrons. Its mean is a third of its trace. The Hall density is 1/|eR|, from that mean, and counts the carriers only for a single round pocket. ρλ is the resistivity times an equal path, and its mean is that of the mean conductivity. The Hall mobility is the size of the mean R over the mean resistivity, so in an anisotropic metal it mixes directions. It's left out where the anisotropy is extreme, or puts it above the mobility for every choice of axes. The ballistic conductance is per area of the named plane. x lies along a, y in the plane of a and b, and z at right angles to both.", "tests": "Our tests, as shares of a Hall tensor's largest component (or of 0.5e-10 m³/C, if that is more), for assumed scattering: in the main method, finer meshes and sheets moved about 4,000 metals' tensors at 0 K by a median 0.3%, about one in 100 by over 10%, and the worst by 56%. Our own sum over the triangles stands in for the orbits where the usual sheets failed, where ρλ differs over tenfold between directions, or where the tensors at 0 and 295 K lie very far apart. In PBEsol, VASP with BoltzTraP2 repeated 131 cells of up to 8 atoms within a median 2.5% for equal paths and 5% for equal times, though a tenth were over about 20% off, and the worst 73%. The finer settings moved the mean transverse magnetoresistance at 100 T nm by a median 0.3% of itself and up to 20%, where it's over 0.001%. HSE06's k-mesh is twice as coarse as the others', and neither it nor the phonons' meshes were tested.", "lab_check": "Our Hall coefficients missed their lab check, which was fixed beforehand for equal paths. In 15 nonmagnetic compounds at room temperature, two of them silicides and none an aluminide, the main method's differed from the measured ones by a median 59%, with one sign wrong, and 5 of 14 elements' signs were wrong too. For equal times the compounds' differed by 57%, with no sign wrong. With the phonons' own scattering they differed by 39%, with no sign wrong, in the 14 that gave a value. Most of the measurements are of films or were read off figures, and three doubtful ones were left out. Other studies of three of our worst misses, which we looked for only afterwards, differ from those used by up to tenfold and lie nearer to ours, so these figures may overstate our errors up to twofold.", "doubts": ["Some of these results are doubtful; see the notes after them."], "with_the_phonons'_scattering": "Its phonons weren't calculated, so its stability is unchecked too.", "Hall_coefficient_at_295_K_for_assumed_scattering_1e-10_m3_C": {"r²SCAN": {"equal_mean_free_paths": {"field along a": -5.84, "field along b": 3.59, "field along c": -3.95, "mean": -2.07}, "equal_relaxation_times": {"field along a": -2.47, "field along b": 5.22, "field along c": -2.56, "mean": 0.062}}, "PBEsol": {"equal_mean_free_paths": {"field along a": -2.98, "field along b": 3.03, "field along c": -3.28, "mean": -1.07}, "equal_relaxation_times": {"field along a": 0.047, "field along b": 5.55, "field along c": -1.05, "mean": 1.51}}, "LAK": {"equal_mean_free_paths": {"field along a": -5.97, "field along b": 3.81, "field along c": -4.46, "mean": -2.21}, "equal_relaxation_times": {"field along a": -1.13, "field along b": 6.25, "field along c": -2.52, "mean": 0.865}}, "HSE06": {"equal_mean_free_paths": {"field along a": -0.77, "field along b": 3.64, "field along c": -3.44, "mean": -0.191}, "equal_relaxation_times": {"field along a": 2.29, "field along b": 5.0, "field along c": -0.729, "mean": 2.19}}, "r²SCAN with spin–orbit coupling": {"equal_mean_free_paths": {"field along a": -4.49, "field along b": 3.77, "field along c": -4.29, "mean": -1.67}, "equal_relaxation_times": {"field along a": -0.428, "field along b": 5.13, "field along c": -2.56, "mean": 0.715}}}, "its_mean_for_equal_paths": {"sign": "All 5 methods with a value have it negative, though they share that assumption.", "range_across_methods_1e-10_m3_C": 2.02, "as_percent_of_their_mean_size": 140.0, "equal_times_give_the_opposite_sign_in": ["r²SCAN", "PBEsol", "LAK", "HSE06", "r²SCAN with spin–orbit coupling"]}, "by_band_in_r²SCAN_for_equal_paths": {"about": "The bands near the Fermi level, upwards in energy, but for those with next to no part. Two that a screw axis sticks together on a face of the zone count as one.", "bands": [{"percent_of_the_conductivity": 0.3, "part_of_the_mean_Hall_coefficient_1e-10_m3_C": 0.326}, {"percent_of_the_conductivity": 84.3, "part_of_the_mean_Hall_coefficient_1e-10_m3_C": 1.99}, {"percent_of_the_conductivity": 15.4, "part_of_the_mean_Hall_coefficient_1e-10_m3_C": -4.39}]}, "magnetoresistance": {"about": "The rise of the resistivity in a field, in % and to no finer than 0.001, for equal paths. It depends only on the field times the path. A mean is over fields and currents along x, y and z. These values have no lab check.", "transverse_mean": {"r²SCAN": {"100 T nm": 2.8, "1000 T nm": 58.0}, "PBEsol": {"100 T nm": 3.6, "1000 T nm": 65.0}, "LAK": {"100 T nm": 2.8, "1000 T nm": 58.0}, "HSE06": {"100 T nm": 2.7, "1000 T nm": 57.0}, "r²SCAN with spin–orbit coupling": {"100 T nm": 3.0, "1000 T nm": 63.0}}, "longitudinal_mean": {"r²SCAN": {"100 T nm": 1.3, "1000 T nm": 21.0}, "PBEsol": {"100 T nm": 1.7, "1000 T nm": 23.0}, "LAK": {"100 T nm": 1.4, "1000 T nm": 22.0}, "HSE06": {"100 T nm": 1.2, "1000 T nm": 20.0}, "r²SCAN with spin–orbit coupling": {"100 T nm": 1.2, "1000 T nm": 20.0}}, "in_r²SCAN_at_100_T_nm": {"field along x": {"current along x": 0.49, "current along y": 2.7, "current along z": 3.0}, "field along y": {"current along x": 2.1, "current along y": 2.2, "current along z": 4.2}, "field along z": {"current along x": 1.5, "current along y": 3.1, "current along z": 1.2}}}, "Fermi_surface": {"r²SCAN": {"rho_lambda_1e-16_ohm_m2": {"along a": 17.6, "along b": 50.5, "along c": 33.2, "mean": 28.1}, "mean_speed_1e5_m_s": 6.17, "ballistic_conductance_1e15_S_m2": {"(001)": 0.226, "(100)": 0.341, "(010)": 0.169, "(110)": 0.329, "(101)": 0.324, "(011)": 0.21, "(111)": 0.315}}, "PBEsol": {"rho_lambda_1e-16_ohm_m2": {"along a": 17.8, "along b": 52.6, "along c": 30.1, "mean": 27.6}, "mean_speed_1e5_m_s": 5.62, "ballistic_conductance_1e15_S_m2": {"(001)": 0.242, "(100)": 0.34, "(010)": 0.168, "(110)": 0.328, "(101)": 0.33, "(011)": 0.225, "(111)": 0.321}}, "LAK": {"rho_lambda_1e-16_ohm_m2": {"along a": 17.5, "along b": 50.2, "along c": 33.7, "mean": 28.1}, "mean_speed_1e5_m_s": 6.31, "ballistic_conductance_1e15_S_m2": {"(001)": 0.225, "(100)": 0.343, "(010)": 0.17, "(110)": 0.331, "(101)": 0.323, "(011)": 0.208, "(111)": 0.314}}, "HSE06": {"rho_lambda_1e-16_ohm_m2": {"along a": 18.1, "along b": 53.4, "along c": 32.7, "mean": 28.7}, "mean_speed_1e5_m_s": 7.25, "ballistic_conductance_1e15_S_m2": {"(001)": 0.225, "(100)": 0.33, "(010)": 0.162, "(110)": 0.319, "(101)": 0.318, "(011)": 0.208, "(111)": 0.309}}, "r²SCAN with spin–orbit coupling": {"rho_lambda_1e-16_ohm_m2": {"along a": 17.6, "along b": 50.7, "along c": 34.1, "mean": 28.4}, "mean_speed_1e5_m_s": 6.14, "ballistic_conductance_1e15_S_m2": {"(001)": 0.22, "(100)": 0.34, "(010)": 0.168, "(110)": 0.328, "(101)": 0.321, "(011)": 0.206, "(111)": 0.313}}}, "at_0_K": {"Hall_coefficient_1e-10_m3_C": {"r²SCAN": {"equal_mean_free_paths": {"field along a": -7.96, "field along b": 4.64, "field along c": -4.04, "mean": -2.45}, "equal_relaxation_times": {"field along a": -2.76, "field along b": 5.04, "field along c": -3.02, "mean": -0.246}}}, "largest_change_of_a_component_with_finer_meshes_and_sheets_in_r²SCAN": {"equal_mean_free_paths": {"1e-10_m3_C": 0.071, "percent_of_the_largest_component": 0.9}, "equal_relaxation_times": {"1e-10_m3_C": 0.026, "percent_of_the_largest_component": 0.5}}}, "copper_calculated_likewise": {"Hall_coefficient_at_295_K_1e-10_m3_C": {"with_the_phonons'_scattering": {"r²SCAN": -0.399, "PBEsol": -0.389, "RPBE": -0.477}, "equal_mean_free_paths": {"r²SCAN": -0.357, "PBEsol": -0.358, "LAK": -0.35, "HSE06": -0.375}, "equal_relaxation_times": {"r²SCAN": -0.452, "PBEsol": -0.453, "LAK": -0.444, "HSE06": -0.472}}, "transverse_magnetoresistance_at_100_T_nm_percent": {"r²SCAN": 0.027, "PBEsol": 0.027, "LAK": 0.027, "HSE06": 0.028}}, "structure_in_r²SCAN": {"conventional_cell": {"lengths_A": [6.1662, 15.1971, 8.0026], "angles_deg": [90.0, 90.0, 90.0]}, "primitive_vectors_A": [[3.0831, -7.5986, 0.0], [3.0831, 7.5986, 0.0], [0.0, 0.0, 8.0026]], "fractional_sites": [["La", 0.8864, 0.1136, 0.4167], ["La", 0.6136, 0.3864, 0.9167], ["La", 0.3864, 0.6136, 0.0833], ["La", 0.1136, 0.8864, 0.5833], ["Al", 0.0, 0.0, 0.0], ["Al", 0.5, 0.5, 0.5], ["Al", 0.9658, 0.5342, 0.25], ["Al", 0.5342, 0.9658, 0.75], ["Al", 0.0342, 0.4658, 0.75], ["Al", 0.4658, 0.0342, 0.25], ["Ge", 0.7997, 0.7003, 0.25], ["Ge", 0.7003, 0.7997, 0.75], ["Ge", 0.2003, 0.2997, 0.75], ["Ge", 0.2997, 0.2003, 0.25], ["Ge", 0.8122, 0.1878, 0.0528], ["Ge", 0.6878, 0.3122, 0.5528], ["Ge", 0.3122, 0.6878, 0.4472], ["Ge", 0.1878, 0.8122, 0.9472]]}, "notes_on_the_results": {"doubts": ["In HSE06 the program warned of a possible lower state, with a gap or unpaired spins, though true metals can get that warning too. None was searched for.", "The mean Hall coefficient's sign depends on the scattering: r²SCAN's for equal paths is the opposite of that for equal times, and so may be wrong.", "In r²SCAN its ρλ differs 2.9-fold between directions, so a polycrystal's Hall coefficient can lie far from this mean.", "In PBEsol the Hall tensor's terms change sharply with energy, which our row of energies may not resolve, so at 295 K it may be 10% off or more."]}, "run_times": ["r²SCAN relaxation of the crystal, with a search for lower electronic states, in our DFT code (18 atoms): 612 s on 32 vCPUs (Intel Xeon).", "r²SCAN Fermi sheets at 295 K, with their orbits in a magnetic field, in our DFT code, in which at least one calculation stopped for want of memory: 659 s on 16 vCPUs (Intel Xeon).", "r²SCAN Fermi sheets at 295 K, with their orbits in a magnetic field, in our DFT code (18 atoms): 108 s on 16 vCPUs (AMD EPYC).", "r²SCAN Fermi sheets at 0 K, with their orbits in a magnetic field, in our DFT code, 2 runs (18 atoms): 84 to 106 s each on 16 vCPUs (AMD EPYC, Intel Xeon).", "PBEsol Fermi sheets at 295 K, with their orbits in a magnetic field, in our DFT code, in which at least one calculation stopped for want of memory: 255 s on 16 vCPUs (AMD EPYC).", "PBEsol Fermi sheets at 295 K, with their orbits in a magnetic field, in our DFT code (18 atoms): 185 s on 16 vCPUs (Intel Xeon).", "LAK Fermi sheets at 295 K, with their orbits in a magnetic field, in our DFT code, in which at least one calculation stopped for want of memory: 215 s on 16 vCPUs (AMD EPYC).", "LAK Fermi sheets at 295 K, with their orbits in a magnetic field, in our DFT code (18 atoms): 174 s on 16 vCPUs (Intel Xeon).", "HSE06 Fermi sheets at 295 K, with their orbits in a magnetic field, in our DFT code, in which at least one calculation stopped for want of memory: 304 s on 16 vCPUs (AMD EPYC).", "HSE06 Fermi sheets at 295 K, with their orbits in a magnetic field, in our DFT code (18 atoms): 77 s on 16 vCPUs (AMD EPYC).", "r²SCAN with spin–orbit coupling Fermi sheets at 295 K, with their orbits in a magnetic field, in our DFT code, in which at least one calculation stopped for want of memory: 1,962 s on 16 vCPUs (Intel Xeon).", "r²SCAN with spin–orbit coupling Fermi sheets at 295 K, with their orbits in a magnetic field, in our DFT code (18 atoms): 315 s on 16 vCPUs (AMD EPYC 9755).", "r²SCAN Fermi sheets at 295 K, for the sum over their triangles, in our DFT code (18 atoms): 485 s on 16 vCPUs (AMD EPYC).", "PBEsol Fermi sheets at 295 K, for the sum over their triangles, in our DFT code (18 atoms): 860 s on 16 vCPUs (Intel Xeon).", "LAK Fermi sheets at 295 K, for the sum over their triangles, in our DFT code (18 atoms): 486 s on 16 vCPUs (AMD EPYC).", "HSE06 Fermi sheets at 295 K, for the sum over their triangles, in our DFT code (18 atoms): 1,854 s on 16 vCPUs (Intel Xeon).", "r²SCAN with spin–orbit coupling Fermi sheets at 295 K, for the sum over their triangles, in our DFT code, in which at least one calculation stopped for want of memory: 279 s on 16 vCPUs (AMD EPYC).", "r²SCAN with spin–orbit coupling Fermi sheets at 295 K, for the sum over their triangles, in our DFT code (18 atoms): 1,147 s on 32 vCPUs (AMD EPYC)."]}